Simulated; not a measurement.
{"formula": "Y3Ni6Ga2", "space_group": "Im-3m", "property": "electron–phonon coupling and superconductivity", "method": {"name": "Harmonic phonons and their coupling to the electrons by linear response in r²SCAN, without spin–orbit coupling, and then the isotropic Eliashberg equations, with an assumed μ* of 0.13, the conventional value (arXiv:cond-mat/9604124), which we take at the phonons' root mean square energy", "program": "dft", "known_error": "In our tests on 39 superconductors it gave 0.3 to 5.5 times the measured transition temperature, and typically 1.3 times, on 20 its λ was typically 1.5 times the value inferred from experiment, and a few metals that hardly superconduct, or don't, got transitions of up to 12 K."}, "notes": ["The mesh of phonons stands for a supercell 15 Å wide. The electrons' smearing of 0.4 eV, with which the phonons were calculated, can hide a weak charge-density wave. For the sums over the Fermi surface, the phonons and their coupling were interpolated onto a much denser mesh.", "In our test, V and two compounds of Ni got three to five times their measured transitions, and other crystals that are rich in V, Cr or Ni may too.", "A transition temperature of zero means that none was found down to 0.1 K.", "Our own script gets the gap at 0 K, which is Δ and not 2Δ, from the isotropic transition by Mitrović's fit, the coherence length from that gap, and the penetration depth from λ and the plasma energy, as means over directions for a crystal without defects."], "caution": "Some of these results are doubtful; see the notes after them.", "structure": {"cell": {"a": 8.85}, "sites": [["Y", "12e", 0.2929, 0, 0], ["Ni", "24h", 0, 0.3349, 0.3349], ["Ga", "8c", 0.25, 0.25, 0.25]], "relaxed_in": "r²SCAN", "starting_structure": "a calculated one from the Materials Project"}, "values": {"electron_phonon_coupling_lambda": 0.4, "lambda_by_the_element_that_moves": {"Y": 0.12, "Ni": 0.19, "Ga": 0.09}, "three_lowest_branches_share_of_lambda_percent": 6, "most_strongly_coupled_share_of_the_zone_that_gives_half_of_lambda_percent": 46, "superconducting_temperature_K": 0.31, "superconducting_temperature_at_other_mu_star_K": {"0.10": 0.72, "0.16": 0}, "superconducting_temperature_anisotropic_K": 0.42, "superconducting_temperature_by_mcmillans_formula_K": 0.34, "superconducting_temperature_by_allen_and_dynes_formula_K": 0.35, "superconducting_gap_meV": 0.047, "london_penetration_depth_nm": 110, "coherence_length_nm": 690, "sommerfeld_coefficient_with_phonon_enhancement_mJ_per_K2_per_mol_of_formula_units": 22, "states_of_both_spins_at_fermi_level_per_eV_per_atom": 0.6, "plasma_energy_eV": 2.2, "root_mean_square_fermi_speed_1e6_m_per_s": 0.22, "coupling_weighted_logarithmic_mean_phonon_energy_meV": 16, "coupling_weighted_root_mean_square_phonon_energy_meV": 17, "lambda_times_mean_square_phonon_energy_meV2": 120, "phonon_energy_below_which_half_of_lambda_lies_meV": 15, "highest_phonon_energy_meV": 33}, "ground_state": {"method": "r²SCAN", "program": "dft", "energy_above_hull_meV_per_atom": 0, "magnetic_order": "none"}, "notes_on_the_results": {"notes": ["The anisotropic transition temperature is from equations that let the gap vary over the Fermi surface, and follow the density of states away from the Fermi level. At a quarter of that temperature, the middle 90% of the states at the Fermi level have gaps of 0.032 to 0.075 meV, a spread of 74% of their mean. With a transition under 1 K, that spread is unsure, and isn't among the values.", "With an eighth of the points on the mesh for the Fermi surface, λ comes out 24% higher, and the transition 0.9 K higher. That is usually mostly the coarser mesh's own error, and no error bar. The full mesh's density of states is within 3% of the converged one. The phonons' own mesh wasn't refined."]}, "run_times": {"this_property": ["r²SCAN single point, 2 runs (22 atoms): 10 s (3×3×3 k-mesh) and 29 s (7×7×7 k-mesh) on 4 vCPUs (AMD EPYC).", "r²SCAN relaxation (22 atoms, 5×5×5 k-mesh, 2 steps): 9 s on 16 vCPUs (AMD EPYC).", "r²SCAN DFPT electron–phonon coupling with its ground state, Boltzmann resistivity and Eliashberg equations (22 atoms, 4×4×4 k-mesh, 2×2×2 q-mesh, 12×12×12 fine k- and q-mesh): 6.2 h on 60 vCPUs (Intel Xeon).", "Together these used 370 vCPU-hours."]}}